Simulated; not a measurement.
{"formula": "CaY2AgAu2Al3", "space_group": "Amm2", "property": "electric field gradients and quadrupole couplings", "method": {"name": "r²SCAN", "program": "dft", "known_error": "These runs use's own PAW data, which differ from the ground state's."}, "notes": ["The gradients are for atoms at rest. Vzz is the tensor's principal value of largest size. A coupling is the size of eQVzz/h, for the isotope's tabulated quadrupole moment Q (Stone, IAEA, INDC(NDS)-0833, 2021). A site's number counts its element's sites in the structure's order.", "Spin–orbit coupling is left out, which can move the gradients at and beside Au. In our tests it moved some heavy elements' by next to nothing, and Bi's in Bi₂Se₃ by over half."], "caution": "Some of these results are doubtful; see the notes after them.", "structure": {"cell": {"a": 4.216, "b": 12.451, "c": 7.223}, "sites": [["Ca", "2a", 0, 0, 0], ["Y", "4d", 0, 0.2088, 0.3731], ["Ag", "2a", 0, 0, 0.584], ["Au", "4e", 0.5, 0.1678, 0.0836], ["Al", "2b", 0.5, 0, 0.348], ["Al", "4e", 0.5, 0.1191, 0.7004]], "relaxed_in": "r²SCAN", "starting_structure": "a calculated one from the Open Quantum Materials Database"}, "values": {"sites": {"Ca": {"Vzz_1e21_V_per_m2": 1.22, "asymmetry": 0.92, "isotope": "43Ca", "quadrupole_coupling_size_MHz": 1.2, "highest_NQR_line_MHz": 0.234}, "Y": {"Vzz_1e21_V_per_m2": 2.55, "asymmetry": 0.17}, "Ag": {"Vzz_1e21_V_per_m2": -6.06, "asymmetry": 0.33}, "Au": {"Vzz_1e21_V_per_m2": 19.0, "asymmetry": 0.37, "Vzz_axis": "along a", "isotope": "197Au", "quadrupole_coupling_size_MHz": 251, "highest_NQR_line_MHz": 128}, "Al1": {"Vzz_1e21_V_per_m2": 1.11, "asymmetry": 0.12, "isotope": "27Al", "quadrupole_coupling_size_MHz": 3.92, "highest_NQR_line_MHz": 1.17}, "Al2": {"Vzz_1e21_V_per_m2": -0.84, "asymmetry": 0.47, "isotope": "27Al", "quadrupole_coupling_size_MHz": 2.99, "highest_NQR_line_MHz": 0.864}}}, "ground_state": {"method": "r²SCAN", "program": "dft", "energy_above_hull_meV_per_atom": 44, "magnetic_order": "none"}, "notes_on_the_results": {"notes": ["By Löwdin's projections in the DFT code, Au's d orbitals hold 9.57 electrons, and dxy + dx²−y² − (dxz + dyz)/2 − dz² is +0.01, with z along the axis of Vzz. These counts move charge from anions to cations, so they compare only between sites with like neighbours, and to about 0.03 electron. A positive imbalance makes Vzz more positive, but uneven p orbitals, which aren't counted, often outweigh it.", "The gradient at Au is less sure than the known error says. Those of linear gold(I) were 11 to 38% too small, and those of square-planar gold(III) up to 1.9 mm/s off, most of all where the measured one is near zero.", "At Ca, Y, Ag, Al1 and Al2, a coarser mesh of k-points may change the gradient by up to a quarter, or by 0.04 × 10²¹ V/m² where it is small.", "Where the asymmetry is near 1, Vzz's sign and axis say little."]}, "run_times": {"this_property": ["r²SCAN single point with electric field gradients (9 atoms, 2,112 k-points): 84 s on 4 vCPUs (Intel Xeon).", "r²SCAN single point with electric field gradients on a coarser k-mesh as a check (9 atoms, 1,008 k-points): 87 s on 4 vCPUs (Intel Xeon).", "r²SCAN single point (9 atoms, 448 k-points): 35 s on 4 vCPUs (AMD EPYC).", "Together these used 14 vCPU-minutes."]}}